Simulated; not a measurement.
{"formula": "CsAuBr3", "space_group": "I4/mmm", "property": "relaxed structure and ground state", "method": {"name": "rev-vdW-DF2", "program": "VASP 6.6.1", "in_general": "The crystal is relaxed with density functional theory in VASP, a plane-wave PAW code, using rev-vdW-DF2, a nonlocal van der Waals functional, with spin. DFT starts from a learned potential's guess (PET-MAD or PET-OMat) where that lies near the starting structure, and from the starting structure too where the guess goes far. A few collinear magnetic orders are tried wherever a moment survives, and the relaxation keeps the starting symmetry unless such an order lowers it. All this is at 0 K, for perfectly ordered crystals, without zero-point energy, spin–orbit coupling or a Hubbard U. VASP gives the energies, forces and stresses, and our own optimiser moves the atoms and the cell, with the stress corrected for the finite cutoff."}, "structure": {"cell": {"a": 7.718, "c": 11.335}, "sites": [["Cs", "4d", 0, 0.5, 0.25], ["Au", "2a", 0, 0, 0], ["Au", "2b", 0, 0, 0.5], ["Br", "4e", 0, 0, 0.2176], ["Br", "8h", 0.2697, 0.2697, 0]], "relaxed_in": "rev-vdW-DF2", "starting_structure": "a calculated one from the Materials Project", "before_relaxation": {"space_group": "I4/mmm", "cell": {"a": 7.81, "c": 11.461}, "sites": [["Cs", "4d", 0, 0.5, 0.25], ["Au", "2a", 0, 0, 0], ["Au", "2b", 0, 0, 0.5], ["Br", "4e", 0, 0, 0.2131], ["Br", "8h", 0.2746, 0.2746, 0]]}}, "values": {"volume_Å3_per_atom": 33.76, "density_g_per_cm3": 5.6, "formation_energy_eV_per_atom": -0.916, "band_gap_eV": 0.34, "least_direct_gap_eV": 0.38, "magnetic_order": "none"}, "notes_on_the_results": {"notes": ["Relaxed CsAuBr₃: space group I4/mmm, 10 atoms in the primitive cell, 33.76 Å³ per atom, 5.60 g/cm³", "Neighbours: Cs has 12 Br (4 at 3.88 and 8 at 3.94 Å) [CsBr₁₂ cuboctahedron]. Au1 has 6 Br (2 at 2.47 and 4 at 2.94 Å, the nearest two 180° apart). Au2 has 6 Br (4 at 2.51 and 2 at 3.20 Å) [AuBr₄ square]. Br1 has 2 Au at 2.47 and 3.20 Å (180° apart) and 4 Cs at 3.88 Å. Br2 has 2 Au at 2.51 and 2.94 Å (180° apart) and 4 Cs at 3.94 Å.", "Formation energy: −0.916 eV per atom, from bcc Cs (space group Im-3m), fcc Au (space group Fm-3m) and solid Br₂ (space group Cmce).", "Magnetism: no moments survive from a start with parallel spins.", "Band gap (rev-vdW-DF2): 0.34 eV, indirect, from a point near k = (0.4, 0, 0) to a point near k = (0.49, 0, 0.08). At their nearest, the two edges' k-points lie 0.09 Å⁻¹ apart. The least direct gap is 0.38 eV, at a point near k = (0.45, 0, 0.04). Here k is in the reciprocal axes of the conventional cell."]}, "run_times": {"this_calculation": ["VASP, rev-vdW-DF2 single point, 3 runs (10 atoms): from 59 s (16 k-points, spin-polarised, light settings) to 98 s (4×4×4 k-mesh) on 16 vCPUs, summing to 4.1 min.", "The learned potential PET-OMat, finite-difference Hessian to precondition DFT's relaxation (10 atoms): 7 s on 4 vCPUs (AMD EPYC).", "VASP, rev-vdW-DF2 relaxation (10 atoms, 3×3×3 k-mesh, 4 steps): 3.9 min on 16 vCPUs (Intel Xeon).", "VASP, rev-vdW-DF2 single point with band energies (10 atoms, 75 k-points, bands at 137 k-points): 17 min on 16 vCPUs (Intel Xeon).", "Together these used 6.7 vCPU-hours."]}}